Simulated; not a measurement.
{"step": "Ir(EtCp)(chd)* → Ir(cyclo[CH2CHCHCHCHCH])(EtCp)* + H*", "covered_by": "(EtCp)*, 3 in the cell, or 1.6 a nm²", "abbreviations": {"EtCp": "ethylcyclopentadienyl, C7H9", "chd": "1,3-cyclohexadiene, C6H8"}, "face": "Ir(211)", "about": "Part of a network of reactions for the thermal atomic layer deposition of Ir on itself. The slab was cut from the crystal at rev-vdW-DF2's lattice (a = 3.859 Å), and is 8.5 Å thick, with its lowest 50% of atoms held. It has (111) terraces three atoms wide, between (100) steps. In rev-vdW-DF2's tests of this slab with Cl, CO and an adatom, a finer k-mesh than the energies' moved an energy of adsorption by up to 0.008 eV (0.4%), a wider cell (where the site was the same) by 0.009 eV (0.5%), and more held layers by 0.02 eV (1.2%), where the percentages are of those energies' mean size.", "method": "Plane-wave PAW DFT in our DFT code. rev-vdW-DF2 made the structures and vibrations, from starts that learned potentials proposed, and r²SCAN+rVV10, optB88-vdW and RPBE are single points on those structures. optB88-vdW is close kin to rev-vdW-DF2, so their agreement shows little. RPBE has no dispersion, so it binds large fragments too weakly, to the slab and to each other. A star marks what is adsorbed. Energies are electronic, with no zero-point energy unless they say so. PET-MAD ran with D3 dispersion. The slab is Ir120, with its lowest 60 atoms held, in a cell of 1.82 nm² by 27.5 Å, with a dipole correction. Its k-mesh is 2×2 shifted for structures and 2×2 shifted for energies, which are extrapolated from a Gaussian smearing of 0.2 eV. Each energy had a search for lower electronic states. rev-vdW-DF2's also tested for a magnet, and the other methods have spin only where it found one. In a bond or a structure the slab's atoms are marked (s) and the layer's (l), and z is from the slab's highest atom under the layer alone. Atoms count as bonded within 1.22 times the sum of their covalent radii plus 0.1 Å, and hollows of different stacking aren't told apart. Wavenumbers are with the slab held still, so by the reduced mass the stretch of a bond to one of its atoms is too low, by up to about half where that atom is much the lighter. The layer is held still too, so the stretch of a heavy atom's bond to one of its light atoms can be several times too low. The layer's copies are spectators, and whatever the equation names is added to them. Every structure has that same count, which stay whole on the slab but are arranged anew, and its energy is taken against the layer alone, as its own search arranged it, which needn't be the lowest way. What is added can squeeze the spectators into the rest of a small cell, which can cost more than on a wide face at this coverage. Only a metal atom that is added, bare or in a complex, may bond to spectators, and not if one of its ligands is their like. Any other bond to one counts as another species, and so as another step. Whether such a layer would form, or last at a process's temperature, isn't tested here. Each reactant and product is at its lowest found, in a cell of its own with the whole layer. But Ir(EtCp)(chd)* was sought by landing the free molecule, so a lower form may lie behind a barrier. A path may pass through such a form, and the values still count from the given one.", "the_layer_alone_in_rev-vdW-DF2": {"copies_by_their_bonds": {"C to 1 Ir (×5)": 2, "C to 1 Ir (×4)": 1}}, "search": "The learned potential PET-MAD began 18 scans and 40 guesses with the bonds half made, tried tops in 128 further arrangements of the spectators, and refined the lowest. Another search began from a low pose of Ir(EtCp)(chd)* that DFT had relaxed. DFT tried only the lowest few paths, and a lower one may exist. Moves between sites, of the spectators too, are taken to be faster than the step.", "known_errors": ["Against 15 barriers of small molecules on Ru, Rh, Ir and NiAl, derived from measurements (three are those of functionals that match molecular beams, one of them RPBE), the mean absolute error was 0.41 eV (46% of the mean size) in rev-vdW-DF2, 0.50 (55%) in r²SCAN+rVV10, 0.35 (39%) in optB88-vdW and 0.16 (18%) in RPBE. On average rev-vdW-DF2 put the 7 from the gas 0.56 eV (77%) too low, the 5 splittings on the surface 0.29 eV (31%) too low and the 3 recombinations 0.28 eV (22%) too high. In rev-vdW-DF2, 29 differences between them of over 0.2 eV (0.87 on average) were 58% off, and 86% had the right sign. So rev-vdW-DF2 missed our pass mark (0.2 eV and 25%, with differences under 50% off and 85% right in sign). RPBE met it. Trends between faces are barely tested. No measured case had a halogen, a precursor or a large ligand, or was on Mo or a silicide.", "In all 26 whole reactions that were checked against tabulated enthalpies (of metal halides, carbonyls and RuO₄), all four methods put the way from the gaseous precursor to the film too far uphill, by a mean 1.6 to 1.9 eV a molecule (47% to 57% of the mean size). Their spread doesn't show this error, and how it's shared among the steps is unknown.", "That check is of clean faces. Among spectators only two values were checked, water's binding among O on Ru and CO's barrier to burning among O on Rh (with 0.44 of a layer, against the measured 0.5), and the mean absolute error was 0.18 eV (20% of the mean size) in rev-vdW-DF2, 0.33 (37%) in r²SCAN+rVV10, 0.18 (21%) in optB88-vdW and 0.27 (30%) in RPBE. These are too few for a pass.", "A lower arrangement may exist. A fragment that is no step's reactant has seldom had such a start.", "Of 161 random states and tops on covered faces, a search twice as long from another seed found one lower by over 0.1 eV for 29 (18%), by 1.12 eV at most, and only a higher one for 25. It found one for 1 of the 2 that had none.", "In 14 random cases with no spin in the narrower cells, VASP's r²SCAN+rVV10 gave the saddles' heights over their two ends within 0.008 eV of this program's on average (1.0% of their mean size), and 0.04 eV at worst."], "outcome": "The top is a saddle that was converged on DFT's forces, with a negative curvature along its mode. DFT relaxations from its two sides gave the structures before and after it. Those could stop at 0.05 eV/Å, so either may be a shelf and no true minimum.", "top_above_the_reactants_eV": {"covered": {"rev-vdW-DF2": 0.39, "r²SCAN+rVV10": 0.35, "optB88-vdW": 0.47, "RPBE": 0.59, "range": "0.24 eV, 53% of their mean size (0.12 eV without RPBE)"}, "clean": {"rev-vdW-DF2": 0.13, "r²SCAN+rVV10": 0.15, "optB88-vdW": 0.11, "RPBE": 0.12}}, "top_above_the_free_molecule_eV": {"covered": {"rev-vdW-DF2": -2.72, "r²SCAN+rVV10": -3.41, "optB88-vdW": -2.48, "RPBE": 1.89, "range": "5.30 eV, 202% of their mean size (0.93 eV without RPBE)", "signs": "differ, but only by RPBE's"}, "clean": {"rev-vdW-DF2": -4.84, "r²SCAN+rVV10": -5.53, "optB88-vdW": -4.73, "RPBE": -1.8}}, "rise_of_the_top_from_the_clean_face_eV": {"rev-vdW-DF2": 2.12, "r²SCAN+rVV10": 2.12, "optB88-vdW": 2.25, "RPBE": 3.69, "range": "1.57 eV, 62% of their mean size (0.13 eV without RPBE)", "signs": "agree"}, "entrance": "PET-MAD pressed the molecule through the layer onto the slab and lifted it off in several ways, and DFT relaxed only the highest point of the lowest one or two, with the height of its centre held and springs that keep its bonds from stretching far, which can raise it. A point whose layer then moved by over 0.8 Å is passed over, so the easiest way in may be lower. It lay 5.3 Å from the slab, and at -0.24 eV against the free molecule in rev-vdW-DF2. So no clear barrier over the gas was seen, but the potential may hide one further in.", "rates": {"about": "By transition-state theory, at kT/h over the highest in free energy of the top and the two sides, with no tunnelling, diffusion or count of equivalent paths. Where two fragments meet, a constant is per site, and is to be multiplied by both coverages. The adsorbate's atoms vibrate harmonically on a rigid slab, with imaginary modes and those under 50 cm⁻¹ raised to that, which understates the entropy of what is loosely bound. They leave out the layer's own vibrations and the entropy of its arrangements. The products apart have no energy here, so no rise to them is counted.", "°C": [200, 300, 400], "forward": {"rev-vdW-DF2_zero_point_change_to_the_top_eV": -0.14, "rev-vdW-DF2_prefactor_over_the_top_at_300_°C_per_s": "5.2e+12", "log10_rate_constant_per_s": {"rev-vdW-DF2": [10.0, 10.6, 10.9], "r²SCAN+rVV10": [10.4, 10.9, 11.2], "optB88-vdW": [9.1, 9.8, 10.3], "RPBE": [7.9, 8.8, 9.4], "range": [2.5, 2.1, 1.8], "range_without_RPBE": [1.3, 1.1, 0.9]}}, "from_the_gas": {"about": "Of an ideal gas that is trapped at every collision, and then either leaves or takes this step, on 15 sites a nm². It assumes a free way to where the path begins, which may be a ready hole in the layer, so the real chance may be orders of magnitude lower.", "collisions_per_site_and_s_at_10_Pa": [4200.0, 3800.0, 3500.0], "log10_chance_per_collision_if_the_way_in_is_free": {"rev-vdW-DF2": [0.0, 0.0, 0.0], "r²SCAN+rVV10": [0.0, 0.0, 0.0], "optB88-vdW": [0.0, 0.0, 0.0], "RPBE": [-27.0, -23.7, -21.4], "range": [27.0, 23.7, 21.4], "range_without_RPBE": [0.0, 0.0, 0.0]}}}, "in_rev-vdW-DF2": {"apart": {"Ir(EtCp)(chd)*": "Ir to 5 Ir; C to 1 Ir (×6)", "H*": "H to 2 Ir"}, "along_the_path": {"before": {"eV_against_the_top_on_the_structures_mesh": -0.39, "parting_C24–H26_Å": 1.1, "bonded": "Ir to 5 Ir; C to 1 Ir (×6)"}, "top": {"eV_against_the_top_on_the_structures_mesh": 0.0, "parting_C24–H26_Å": 1.36, "bonded": "Ir to 5 Ir; C to 1 Ir (×7); H to 1 Ir"}, "after": {"eV_against_the_top_on_the_structures_mesh": -0.45, "parting_C24–H26_Å": 2.28, "bonded": "Ir to 5 Ir; C to 1 Ir (×7); H to 2 Ir"}}, "at_the_top": {"bonds_to_the_slab_Å": {"Ir1–Ir(s)": [2.61, 2.65, 2.66, 2.72, 2.75], "C9–Ir(s)": [2.26], "C10–Ir(s)": [2.16], "C14–Ir(s)": [2.18], "C16–Ir(s)": [2.04], "C20–Ir(s)": [2.13], "C22–Ir(s)": [2.2], "C24–Ir(s)": [2.33], "H26–Ir(s)": [1.73]}, "own_bonds_Å": {"C2–C6": 1.53, "C6–C9": 1.51, "C9–C10": 1.51, "Ir1–C12": 2.09, "C10–C12": 1.53, "C12–C14": 1.5, "C9–C16": 1.5, "C14–C16": 1.48, "Ir1–C18": 2.16, "C18–C20": 1.49, "C20–C22": 1.48, "C22–C24": 1.46, "C24–H26": 1.36, "C24–C27": 1.53, "Ir1–C30": 2.16, "C18–C30": 1.43, "C27–C30": 1.51}, "bader_charge_e": -0.36, "bader_charges_e": {"Ir1": 0.25, "C2": 0.01, "C6": 0.03, "C9": -0.06, "C10": -0.09, "C12": -0.09, "C14": -0.1, "C16": -0.1, "C18": -0.08, "C20": -0.08, "C22": -0.09, "C24": -0.06, "C27": 0.04, "C30": -0.09}, "work_function_eV": {"the_layer_alone": 4.12, "with_it": 3.71}, "wavenumbers_cm-1": "315i 102 114 123 132 145 154 160 171 192 209 236 247 260 263 352 355 391 398 449 455 516 521 537 563 597 607 622 676 681 731 749 800 810 810 836 846 857 863 890 896 913 921 927 944 949 960 983 994 1008 1024 1051 1079 1096 1121 1138 1139 1177 1184 1208 1212 1248 1254 1260 1276 1289 1296 1330 1336 1338 1347 1355 1393 1424 1434 1441 1763 2745 2753 2840 2873 2917 2929 2955 2979 2987 2987 2992 2994 3004 3033 3036 3037", "to_the_nearest_spectators_Å": ["H17–H(l) 1.77", "H8–H(l) 1.83", "H11–C(l) 2.35"], "structure_Å": "Ir1 0.00 0.00 0.71; C2 1.89 -5.07 3.18; H3 2.41 -4.14 3.49; H4 2.46 -5.92 3.57; H5 0.91 -5.07 3.68; C6 1.75 -5.17 1.66; H7 1.21 -6.10 1.38; H8 2.76 -5.29 1.20; C9 1.05 -3.99 1.01; C10 1.72 -2.64 1.17; H11 2.58 -2.68 1.85; C12 0.65 -1.69 1.74; H13 0.95 -1.32 2.73; C14 -0.65 -2.45 1.73; H15 -1.36 -2.23 2.55; C16 -0.36 -3.87 1.50; H17 -0.62 -4.54 2.34; C18 -1.10 0.52 2.49; H19 -1.10 -0.32 3.19; C20 -2.43 1.02 2.06; H21 -3.28 0.46 2.49; C22 -2.65 2.48 2.04; H23 -3.53 2.83 2.59; C24 -1.50 3.38 2.00; H25 -1.64 4.31 2.57; H26 -1.36 4.02 0.80; C27 -0.08 2.83 2.15; H28 0.52 3.11 1.25; H29 0.37 3.37 3.00; C30 0.06 1.35 2.40; H31 0.91 1.09 3.03; Ir(s) -0.15 1.29 -1.56; Ir(s) 0.38 -1.41 -1.51; Ir(s) 2.28 0.37 -0.72; Ir(s) -2.43 0.75 -0.06; Ir(s) -1.82 -1.92 -0.03; Ir(s) 0.94 -4.13 -1.24; Ir(s) 2.76 -2.30 -0.70; Ir(s) -1.41 -4.54 -0.12; Ir(s) -2.78 3.40 0.05; H(l) -1.52 -6.05 2.46; H(l) 4.28 -5.46 2.21; C(l) 4.92 -2.62 2.06"}}, "notes": ["Ir(EtCp)(chd)* is bound differently on the clean face (Ir to 5 Ir; C to 1 Ir (×5)), so the two faces' values are of unlike states.", "On the clean face, the reactants are still whole on both sides of the saddle, so it only changes how they're bound.", "The two faces' tops are bound in unlike ways, so their difference includes a change of path.", "In RPBE the reactant lies above the free molecule at this structure, so barriers and rates from that state mean little there."], "doubts": ["Some of these results are doubtful; see the notes after them."], "notes_on_the_results": {"doubts": ["Ir(EtCp)(chd)* has a ring that lies on the surface, and holds its Ir by only one carbon, so it's well on the way to splitting.", "Ir(EtCp)(chd)* on the clean face has a ring that lies on the slab, and holds its Ir by only one carbon, so it's well on the way to splitting."]}, "run_times": ["a search for a fragment's layers with the learned potential PET-MAD (280 atoms): 9,107 s on 16 vCPUs (Intel Xeon).", "anneals by molecular dynamics, and relaxations with a learned potential, and not DFT (168 atoms): 125 s on one shared H100.", "relaxations with a learned potential, and not DFT (168 atoms): 2 s on one shared H100.", "rev-vdW-DF2 relaxation of a slab in our DFT code, 4 runs (168 atoms): 484 to 1,137 s each on 16 vCPUs (AMD EPYC).", "rev-vdW-DF2 single point on a slab in our DFT code, with a search for lower electronic states, 4 runs (168 to 199 atoms): 88 to 1,811 s each on 16 vCPUs (AMD EPYC, Intel Xeon).", "a search for a fragment's poses with the learned potential PET-MAD (151 atoms): 2,101 s on 16 vCPUs (AMD EPYC).", "a search for a step's saddles with the learned potential PET-MAD, 3 runs (151 to 199 atoms): 4,046 to 4,845 s each on 16 vCPUs (AMD EPYC, Intel Xeon).", "a search for a fragment's poses among spectators with the learned potential PET-MAD (199 atoms): 3,685 s on 16 vCPUs (Intel Xeon).", "rev-vdW-DF2 search for a saddle and its ends in our DFT code, with the learned potential PET-MAD choosing the steps, 2 runs (199 atoms): 2,787 to 4,446 s each on 16 vCPUs (AMD EPYC).", "r²SCAN+rVV10 single point on a slab in our DFT code, with a search for lower electronic states, 2 runs (168 to 199 atoms): 448 to 547 s each on 16 vCPUs (AMD EPYC, Intel Xeon).", "optB88-vdW single point on a slab in our DFT code, with a search for lower electronic states, 2 runs (168 to 199 atoms): 154 to 255 s each on 16 vCPUs (Intel Xeon).", "RPBE single point on a slab in our DFT code, with a search for lower electronic states, 2 runs (168 to 199 atoms): 138 to 174 s each on 16 vCPUs (Intel Xeon).", "rev-vdW-DF2 force constants of an adsorbate by finite differences in our DFT code, 6 runs (199 atoms): 1,275 to 3,692 s each on 16 vCPUs (AMD EPYC, Intel Xeon)."]}